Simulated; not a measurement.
{"formula": "Gd5V2O12", "space_group": "C2", "property": "surface energy and band edges", "of": {"face": "(1 0 0)", "termination": "2 Gd, with 4 O at 0.43 Å beneath it as cut"}, "method": {"name": "r²SCAN+U (U = 1 eV on V) on a slab, with HSE06 for the band edges that are marked so", "program": "dft", "known_error": "Magnets with a gap are untested, and on ten faces of other crystals ionisation energies were on average 0.8 eV too low in r²SCAN and 0.4 eV off in HSE06, and up to 1.7 and 1.1 too low. No slab in those tests had a U."}, "notes": ["The slab was started in the crystal's magnetic order, and no other was tried at the face.", "The band edges are the crystal's own, and leave out the face's states in the gap.", "The moments are sizes, for each element's outermost atoms, however deep those lie. Each is within a sphere whose radius is about 0.4 of its atom's shortest bond, so a change in that bond at the face changes the value by that alone.", "The cut breaks 18.5 Gd–O (2.32 to 2.36 Å) bonds per nm², for the two new faces together.", "In the slab's middle, the orbitals that have a U started from the crystal's own filling. Near its faces they went on from a thinner slab's, which had started from that too. The free atoms were slightly shaken. The outer ions' other fillings weren't searched, and one may lie lower.", "The slab is bare and stoichiometric. A learned potential (PET-OMat, with Tb for Gd) chose its cut and starting positions, from which r²SCAN+U relaxed it, with its middle held. A reconstruction may have been missed.", "The remaining notes are on the crystal's structure and ground state.", "In our tests on oxides, the gap in r²SCAN with a U missed measured ones by 0.5 eV on average, and was about as often too wide as too narrow.", "r²SCAN+U can choose the wrong magnetic order, or give one to a crystal that really has none."], "caution": "Some of these results are doubtful; see the notes after them.", "structure": {"cell": {"a": 12.257, "b": 5.861, "c": 7.372, "beta": 107.47}, "sites": [["Gd", "2a", 0, 0, 0], ["Gd", "4c", 0.1906, 0.5014, 0.3321], ["Gd", "4c", 0.1925, 0.5026, 0.8575], ["V", "2b", 0, 0.2664, 0.5], ["V", "2b", 0, 0.793, 0.5], ["O", "4c", 0.0003, 0.5059, 0.3245], ["O", "4c", 0.0011, 0.9885, 0.6803], ["O", "4c", 0.1535, 0.251, 0.0773], ["O", "4c", 0.1544, 0.7509, 0.078], ["O", "4c", 0.1563, 0.7408, 0.577], ["O", "4c", 0.1563, 0.2549, 0.5768]], "relaxed_in": "r²SCAN+U (U = 1 eV on V)", "starting_structure": "a guess, made by putting other elements into another crystal's structure, and relaxing or resizing it with learned potentials", "slab": {"atoms": 57, "thickness_A": 17.5, "surface_cell": {"a": 5.86, "b": 7.37, "gamma": 90.0}}}, "values": {"surface_energy_J_per_m2": 1.48, "ionisation_energy_eV": 3.02, "electron_affinity_eV": 1.7, "ionisation_energy_hse06_eV": 3.93, "electron_affinity_hse06_eV": 1.19, "gap_at_face_eV": 1.09, "empty_surface_states_below_conduction_bottom_eV": 0.23, "tensile_surface_stress_averaged_over_directions_N_per_m": 0.1, "outer_atoms_move_out_from_slab_middle_A": {"Gd": -0.25}, "moment_within_spheres_of_topmost_atoms_μB": {"Gd": 6.77, "V": {"least": 0.07, "greatest": 0.71}}, "their_moment_within_spheres_in_the_crystal_μB": {"Gd": 6.86, "V": {"least": 0.06, "greatest": 0.74}}}, "ground_state": {"method": "r²SCAN+U", "program": "dft", "energy_above_hull_meV_per_atom": 8, "magnetic_order": "ferrimagnetic", "kind_of_order_is_decided_in_this_method": false}, "notes_on_the_results": {"notes": ["Those differ slightly, which adds to the error of any difference between the runs, and can by itself fail a check.", "In HSE06 the crystal and the slab may have their open shells in different states, so its band edges are less sure.", "The remaining notes are on the crystal's structure and ground state.", "The magnetic order is undecided, since the lowest states are too close to rank with confidence."]}, "run_times": {"this_property": ["The learned potential PET-OMat, first guess at the structure, which DFT may not use (19 atoms): 20 s on 4 vCPUs (AMD EPYC).", "The learned potential PET-OMat, screening and relaxations of candidate slabs, 5 runs (at most 96 atoms): from 68 s (1 face) to 5.5 min (14 faces) on 16 vCPUs, summing to 16 min.", "r²SCAN+U single point, 17 runs (spin-polarised): from 25 s (19 atoms, 60 k-points) to 17 min (57 atoms, 64 k-points, cell with vacuum) on 16 vCPUs, summing to 83 min.", "r²SCAN+U single point, 4 runs (19 atoms, spin-polarised): from 47 s to 57 s (both of those: 48 k-points) on 4 vCPUs (AMD EPYC), summing to 3.6 min.", "r²SCAN+U single point, 3 runs (114 atoms, spin-polarised, cell with vacuum): from 15 min (40 k-points) to 81 min (32 k-points) on 32 vCPUs, summing to 1.9 h.", "r²SCAN+U single point, out of memory, 2 runs (spin-polarised, cell with vacuum): 10 s (114 atoms, 6 k-points) and 23 s (95 atoms, 56 k-points) on 32 vCPUs (AMD EPYC).", "r²SCAN+U single point, with its SCF unconverged (114 atoms, 6 k-points, spin-polarised, cell with vacuum): 3.4 h on 32 vCPUs (AMD EPYC).", "r²SCAN+U single point (114 atoms, 6 k-points, spin-polarised, cell with vacuum): 26 min on 32 vCPUs (AMD EPYC).", "r²SCAN+U relaxation in a fixed cell, 6 runs (spin-polarised): from 51 s (19 atoms, 60 k-points, 7 steps) to 5.0 min (76 atoms, 6 k-points, cell with vacuum, 6 steps) on 16 vCPUs (AMD EPYC), summing to 15 min.", "r²SCAN+U relaxation in a fixed cell (114 atoms, 15 k-points, spin-polarised, cell with vacuum, 7 steps): 15 min on 32 vCPUs (AMD EPYC).", "r²SCAN+U relaxation in a fixed cell (114 atoms, 6 k-points, spin-polarised, cell with vacuum, 18 steps): 2.9 h on 32 vCPUs (AMD EPYC).", "r²SCAN+U single point with band energies (114 atoms, 32 k-points, bands at 17 k-points, spin-polarised, cell with vacuum): 16 min on 32 vCPUs (AMD EPYC).", "r²SCAN+U single point with band energies (57 atoms, 12 k-points, bands at 29 k-points, spin-polarised, cell with vacuum): 3.1 min on 16 vCPUs (AMD EPYC).", "r²SCAN+U single point with band energies (19 atoms, 30 k-points, bands at 1 k-point, spin-polarised): 44 s on 4 vCPUs (AMD EPYC).", "HSE06 single point with band energies (19 atoms, 30 k-points, bands at 2 k-points, spin-polarised): 77 s on 16 vCPUs (AMD EPYC).", "HSE06 single point (38 atoms, 6 k-points, spin-polarised, cell with vacuum): 48 min on 16 vCPUs (AMD EPYC).", "Together these used 337 vCPU-hours.", "These runs were for 6 cuts of its faces together."]}}